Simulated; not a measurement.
{"formula": "HoPt2", "space_group": "Fd-3m", "property": "relaxed structure and ground state", "method": {"name": "rev-vdW-DF2", "program": "VASP 6.6.1", "in_general": "The crystal is relaxed with density functional theory in VASP, a plane-wave PAW code, using rev-vdW-DF2, a nonlocal van der Waals functional, with spin. DFT starts from a learned potential's guess (PET-MAD or PET-OMat) where that lies near the starting structure, and from the starting structure too where the guess goes far. A few collinear magnetic orders are tried wherever a moment survives, and the relaxation keeps the starting symmetry unless such an order lowers it. All this is at 0 K, for perfectly ordered crystals, without zero-point energy, spin–orbit coupling or a Hubbard U. VASP gives the energies, forces and stresses, and our own optimiser moves the atoms and the cell, with the stress corrected for the finite cutoff.", "caveats": ["Holding 4f in the core can leave false steps in formation energy against La and Lu, which keep it in the valence. We haven't measured them in rev-vdW-DF2. A frozen 4f shell overstates the lanthanides' contraction. In our r²SCAN tests against measured cells, insulators' volumes were typically 2% too large with Pr or Nd and 1 to 2% too small with Dy to Tm, against 0.5% too large with Y, La or Lu.", "Our PAW files hold the 4f electrons of Ho in the core, as those of a trivalent ion, so its 4f moments and levels are left out unless a method treats that shell by name."]}, "notes": ["Ho is calculated as trivalent, with its 4f electrons held in the core, so their moment and levels are left out.", "Holding 4f in the core can leave false steps in formation energy against La and Lu, which keep it in the valence. We haven't measured them in rev-vdW-DF2. A frozen 4f shell overstates the lanthanides' contraction. In our r²SCAN tests against measured cells, insulators' volumes were typically 2% too large with Pr or Nd and 1 to 2% too small with Dy to Tm, against 0.5% too large with Y, La or Lu."], "values": {"volume_Å3_per_atom": 18.44, "density_g_per_cm3": 16.66, "formation_energy_eV_per_atom": -1.129, "band_gap_eV": 0.0, "magnetic_order_without_4f_moments": "none"}, "structure": {"origin_choice": 2, "cell": {"a": 7.621}, "sites": [["Ho", "8a", 0.125, 0.125, 0.125], ["Pt", "16d", 0.5, 0.5, 0.5]], "relaxed_in": "rev-vdW-DF2", "starting_structure": "a measured one from the Crystallography Open Database", "before_relaxation": {"space_group": "Fd-3m", "origin_choice": 2, "cell": {"a": 7.586}, "sites": [["Ho", "8a", 0.125, 0.125, 0.125], ["Pt", "16d", 0.5, 0.5, 0.5]]}}, "measured": ["Measured at an unlisted temperature: a = 7.586 Å (Transactions of the Metallurgical Society of AIME 236, 1509, 1966; COD 1537883). The relaxed volume is 1.4% larger."], "notes_on_the_results": {"notes": ["Relaxed HoPt₂: space group Fd-3m, 6 atoms in the primitive cell, 18.44 Å³ per atom, 16.66 g/cm³", "Neighbours: Ho has 12 Pt at 3.16 Å and 4 Ho at 3.30 Å. Pt has 6 Pt at 2.69 Å and 6 Ho at 3.16 Å [icosahedron].", "Formation energy: −1.129 eV per atom, from hcp Ho (space group P6_3/mmc) and fcc Pt (space group Fm-3m).", "Magnetism: no moments. No lower state came from starting with parallel spins. Ho's 4f moment is left out, since its 4f electrons are held in the core.", "Band gap (rev-vdW-DF2): none, so it is a metal. The density of states at the Fermi level, averaged over about 0.1 eV, is 0.55 per eV per atom."]}, "run_times": {"this_calculation": ["The learned potential PET-OMat, first guess at the structure, which DFT may not use (6 atoms): 7 s on 4 vCPUs (AMD EPYC).", "VASP, rev-vdW-DF2 single point, 4 runs (6 atoms): from 23 s (6×6×6 k-mesh, light settings) to 39 s (6×6×6 k-mesh, spin-polarised, light settings) on 16 vCPUs, summing to 2.0 min.", "The learned potential PET-OMat, finite-difference Hessian to precondition DFT's relaxation (6 atoms): 7 s on 4 vCPUs (AMD EPYC).", "VASP, rev-vdW-DF2 relaxation (6 atoms, 6×6×6 k-mesh, 3 steps): 65 s on 16 vCPUs (AMD EPYC).", "VASP, rev-vdW-DF2 single point with band energies (6 atoms, 432 k-points, bands at 45 k-points): 46 s on 16 vCPUs (AMD EPYC).", "Together these used 62 vCPU-minutes."]}}